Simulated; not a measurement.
{"formula": "NiO2", "space_group": "P-3m1", "property": "point defect", "of": {"defect": "interstitial Ni"}, "method": {"name": "r²SCAN+rVV10 supercell at one k-point, searched from several starting structures in PBEsol, corrected for its size, and set against HSE06's band edges", "program": "VASP 6.6.1, with our DFT code for the band edges and the permittivity, and pydefect 0.10.1 for the correction", "known_error": "This sort of defect wasn't checked systematically, but donors' levels deeper than 0.1 eV were 0.4 eV from measured ones on average, and anion vacancies' 0.6 eV; formation energies were 0.5 eV off for Schottky and Frenkel pairs, nearly all in halides, and a like calculation of neutral oxygen vacancies was 0.8 eV off."}, "notes": ["Charges from +4 to 0 were calculated, in a supercell of 72 atoms whose images lie 9.6 Å apart. There, at one mean-value k-point, away from Γ, VASP relaxed 29 defect structures with PBEsol, and then, with r²SCAN+rVV10, the best at each charge that the defect held. A relaxation stops, often at its first step in the second functional, once it is predicted to gain under 4 meV more in the first or 8 meV in the second, and that gain is counted. One that runs out of steps may have up to 50 meV left. The size correction (after Kumagai and Oba) uses a static permittivity of 4.5 to 17.9 by axis.", "By these energies the crystal can't form from O₂ at 1000 K and 1 bar (−1.10 eV for O), so, of the growths that its competing phases allow, the one that needs the least of that gas is taken, whether or not it is the best. These energies put the crystal 8 meV per atom above its competing phases of other formulas, which is within the functional's error, so it is taken as level with them, which narrows the chemical potentials' range or fixes them. From its element at 0 K, whatever else that would form, it costs 2.81 eV less.", "The remaining notes are on the crystal's structure and ground state.", "The gap in r²SCAN+rVV10 is typically 20 to 30% too narrow, by our tests."], "caution": "Some of these results are doubtful; see the notes after them.", "values": {"host_band_gap_eV": 2.48, "stable_charges": null, "transition_levels": [{"charges": "+4/+2", "above_valence_band_eV": 0.4, "below_conduction_band_eV": 2.09}, {"charges": "+2/+1", "above_valence_band_eV": null, "below_conduction_band_eV": null}], "formation_energy_with_fermi_level_at_valence_band_top_eV": {"+4": -3.34, "+3": -2.76, "+2": -2.55, "+1": null}, "formation_energy_with_fermi_level_in_mid_gap_eV": -0.07, "growth_for_these_energies": {"chemical_potentials_from_elements_at_0_K_eV": {"Ni": -2.81}, "in_equilibrium_with": ["the phases into which the crystal would decompose, in its place", "solid Ni₂O₃ (structure by analogy)"]}, "unpaired_electrons": {"+4": 0, "+2": 2, "+1": 1}}, "structure": {"cell": {"a": 2.772, "c": 4.335}, "sites": [["Ni", "1a", 0, 0, 0], ["O", "2d", "1/3", "2/3", 0.2168]], "relaxed_in": "r²SCAN+rVV10", "starting_structure": "a calculated one from the Materials Project"}, "ground_state": {"method": "r²SCAN+rVV10", "program": "our DFT code", "energy_above_hull_meV_per_atom": 19, "magnetic_order": "none"}, "notes_on_the_results": {"notes": ["Aligned by the mean electrostatic potential, HSE06's valence-band top lies 0.80 eV below r²SCAN+rVV10's, and its conduction-band bottom 0.49 eV above r²SCAN+rVV10's, whose gap is 1.19 eV with the supercell's settings. Unless it is said below, a deep level stays put while those edges move, so its depth changes by that edge's shift.", "The level (+4/+2) takes more than one electron at once (negative U), and there the charge +3 lies 0.19 eV higher.", "At a charge of +4, it has 6 O at 1.84 to 2.15 Å, and one Ni atom has moved 1.9 Å away from it. At a charge of +2, with two unpaired electrons and 68% of the atoms' spin on one Ni, it has 6 O at 2.01 Å and 2 Ni at 2.44 Å. At a charge of 0, it has 6 O at 1.97 Å.", "The following capture's numbers are only for information, and aren't settled, since the energy of one of its two charges isn't. At a charge of 0 the defect can capture a hole from the valence-band top, which frees 1.89 eV. The atoms then move, by 0.6 amu^½ Å in mass-weighted distance, and give 0.15 eV to phonons, so the emission peaks at 1.73 eV. Of that relaxation, 0.05 eV is the correction for the cell's size, mostly for the ions' polarisation beyond it. The motion and its forces are only those within the cell. By the forces that set off that motion, the phonons' mean energy is 60 meV, and so the Huang–Rhys factor is 2.5. That makes the band 0.23 eV wide at half its height in the cold, and 0.25 eV at 300 K. The two states' parabolas cross 4.9 eV up, which is the classical barrier to capture without light. Any error in HSE06's gap passes into these energies. This capture is at the level (+1/0), 1.89 eV above the valence-band top and 0.60 eV below the conduction-band bottom. That isn't among the levels above, since the state at a charge of +1 misses being stable by 0.29 eV where it comes nearest. In that state, with one unpaired electron and 51% of the atoms' spin on one Ni, it has 6 O at 2.00 Å and 2 Ni at 2.43 Å.", "At a charge of +4 and +2 at least one starting structure didn't settle, or rearranged the whole cell, and is left out. Where Ni has a partly filled d or f shell, its levels are less sure, since r²SCAN misplaces such a shell. No run was made at a negative charge, since the search stops where PBEsol shows no level of the defect's own for more electrons, so such a state isn't ruled out.", "The charge +1 misses being stable by 0.29 eV. But its electron is taken to move with the conduction-band bottom from r²SCAN to HSE06, which adds 0.49 eV, while those at 0 aren't, in much the same structure. So it may be stable, and its energy and levels aren't settled. Whether a charge more negative than +1 is stable isn't known, since that turns on an energy that this method can't give.", "These numbers aren't settled, and are only for information. The charges that came out stable are +4, +2 and 0. With the Fermi level at the valence-band top, the formation energy came out at −0.08 eV at a charge of +1 and 1.80 eV at 0. Counted from the valence-band top, the runs put the level (+2/0) at 2.18 eV.", "With the Fermi level less than 1.28 eV above the valence-band top its energy is below zero, so it would form until it had pushed the Fermi level back.", "The size correction reaches 1.6 eV, so the energy at a charge of +4 is less sure. The level (+4/+2) lies inside r²SCAN's own valence band, and would leave the gap if it moved with that edge to HSE06's. Only the nearest neighbours are listed, so longer bonds may be left out. The host's Ni may turn high-spin beside a defect, which wasn't sought, so lower states may have been missed. In such a compound of Ni, HSE06's gap may be too wide as well as too narrow, and the levels' depths err with it. The edges' error also passes into the formation energies of charged states, and of those with a shallow or localised carrier."]}, "run_times": {"this_property": ["Our DFT code, r²SCAN single point, 2 runs (3 atoms): 4 s (384 k-points) and 4 s (1,521 k-points) on 4 vCPUs (AMD EPYC).", "Our DFT code, r²SCAN single point with band energies, 3 runs (3 atoms): from 4 s (384 k-points, bands at 256 k-points) to 4 s (756 k-points, bands at 4 k-points) on 4 vCPUs (AMD EPYC), summing to 12 s.", "Our DFT code, HSE06 single point with band energies (3 atoms, 600 k-points, bands at 5 k-points): 29 s on 16 vCPUs (AMD EPYC).", "Our DFT code, r²SCAN DFPT Γ-point phonons, permittivity and Born charges with their ground state (3 atoms, 847 k-points, further k-points of its own for the field's response): 17 s on 4 vCPUs (AMD EPYC).", "pydefect, finite-size charge corrections, 30 runs: 2 to 4 s each on 4 vCPUs, summing to 69 s.", "Its runs, timed or not, include those on the perfect crystal, and any on an element, but not those behind its hull of competing phases."]}}